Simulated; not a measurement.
{"formula": "InGaN2", "space_group": "Pmc2_1", "property": "point defect", "of": {"defect": "Sn on In's site"}, "method": {"name": "r²SCAN supercell at one k-point, searched from several starting structures in PBEsol, corrected for its size, and set against HSE06's band edges", "program": "VASP 6.6.1, with our DFT code for the band edges and the permittivity, and pydefect 0.10.1 for the correction", "known_error": "Twenty donors' levels were 0.15 eV from measured ones on average, but the seven deeper than 0.1 eV were 0.4 off and the worst 1.4; formation energies were 0.5 eV off for Schottky and Frenkel pairs, nearly all in halides, and a like calculation of neutral oxygen vacancies was 0.8 eV off."}, "notes": ["Charges from +1 to −1 were calculated, in a supercell of 64 atoms whose images lie 10.4 Å apart. There, at one mean-value k-point, away from Γ, VASP relaxed eight defect structures with PBEsol, and then, with r²SCAN, the best at each charge that the defect held. A relaxation stops, often at its first step in the second functional, once it is predicted to gain under 4 meV more in the first or 8 meV in the second, and that gain is counted. One that runs out of steps may have up to 50 meV left. The size correction (after Kumagai and Oba) uses a static permittivity of 11.2 to 12.4 by axis.", "A DX centre isn't ruled out, since the search has missed that deep state of charge −1 in other such donors. Only the nearest neighbours are listed, so longer bonds may be left out."], "caution": "Some of these results are doubtful; see the notes after them.", "structure": {"cell": {"a": 3.344, "b": 5.855, "c": 5.452}, "sites": [["In", "2a", 0, 0.1736, 0], ["Ga", "2b", 0.5, 0.3394, 0.499], ["N", "2a", 0, 0.1838, 0.6014], ["N", "2b", 0.5, 0.3573, 0.1423]], "relaxed_in": "r²SCAN", "starting_structure": "an ordered model of a disordered alloy, made by putting other elements into a structure from the Materials Project or the Crystallography Open Database and relaxing it with the learned potential PET-OMat"}, "values": {"host_band_gap_eV": 1.59, "stable_charges": [1, 0], "transition_levels": [{"charges": "+1/0", "above_valence_band_eV": 1.57, "below_conduction_band_eV": 0.01, "kind": "shallow donor"}], "formation_energy_with_fermi_level_at_valence_band_top_eV": {"+1": -1.35, "0": 0.23}, "formation_energy_with_fermi_level_in_mid_gap_eV": -0.55, "growth_for_these_energies": {"chemical_potentials_from_elements_at_0_K_eV": {"Sn": 0.0, "In": 0.0}, "in_equilibrium_with": ["the phases into which the crystal would decompose, in its place", "elemental In", "elemental Sn", "solid GaN from the Materials Project"]}}, "ground_state": {"method": "r²SCAN", "program": "our DFT code", "energy_above_hull_meV_per_atom": 33, "magnetic_order": "none"}, "notes_on_the_results": {"notes": ["Aligned by the mean electrostatic potential, HSE06's valence-band top lies 0.52 eV below r²SCAN's, and its conduction-band bottom 0.21 eV above r²SCAN's, whose gap is 0.86 eV with the supercell's settings. Unless it is said below, a deep level stays put while those edges move, so its depth changes by that edge's shift.", "The level (+1/0) is shallow: no deeper state of its electron was found by a search that began in PBEsol, and a hydrogen-like model with a calculated band mass of 0.12 free-electron masses binds it by roughly 0.012 eV.", "At a charge of +1, it has 4 N at 2.07 to 2.10 Å, where In had 4 N at 2.13 to 2.17 Å.", "By these energies the crystal can't form from N₂ at 1000 K and 1 bar (−1.03 eV for N), so, of the growths that its competing phases allow, the one that needs the least of that gas is taken, whether or not it is the best. These energies put the crystal 33 meV per atom above its competing phases of other formulas, so it is taken as level with them, which narrows the chemical potentials' range or fixes them.", "With the Fermi level less than 1.35 eV above the valence-band top its energy is below zero, so it would form until it had pushed the Fermi level back.", "The remaining notes are on the crystal's structure and ground state.", "At its size, the gap in r²SCAN is typically 20 to 40% too narrow, by our tests, and can be under half the real one."]}, "run_times": {"this_property": ["Our DFT code, r²SCAN single point (8 atoms, 90 k-points): 5 s on 4 vCPUs (AMD EPYC).", "Our DFT code, HSE06 single point (8 atoms, 160 k-points): 19 s on 16 vCPUs (AMD EPYC).", "Our DFT code, r²SCAN single point with band energies (8 atoms, 250 k-points, bands at 4 k-points): 8 s on 4 vCPUs (AMD EPYC).", "Our DFT code, r²SCAN DFPT Γ-point phonons, permittivity and Born charges with their ground state (8 atoms, 224 k-points, further k-points of its own for the field's response): 33 s on 16 vCPUs (AMD EPYC).", "pydefect, finite-size charge corrections, 7 runs: 3 s each on 4 vCPUs (AMD EPYC), summing to 21 s.", "Its runs, timed or not, include those on the perfect crystal, and any on an element, but not those behind its hull of competing phases."]}}